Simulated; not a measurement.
{"formula": "Cu3Mg(OH)6Cl2", "space_group": "P-3m1", "property": "refractive index and optical absorption", "method": {"name": "r²SCAN+rVV10 by independent particles, moved to HSE06's gap, without excitons, local fields, phonons or spin–orbit coupling", "program": "dft", "known_error": "We have no test on magnets, and in our tests on 54 other crystals with direct gaps over 1.2 eV, it missed the refractive index measured below the gap by 3% on average."}, "notes": ["The onsets share the error of HSE06's gap. In our tests on nine magnetic oxides of copper, HSE06's gap was always wider than the measured one, by 1.4 eV on average.", "The remaining notes are on the crystal's structure and ground state.", "Without a U, the gap in r²SCAN+rVV10 of a compound with moments on an open d shell can be several times too narrow.", "r²SCAN+rVV10 can choose the wrong magnetic order, or give one to a crystal that really has none."], "caution": "Some of these results are doubtful; see the notes after them.", "structure": {"cell": {"a": 6.196, "c": 5.717}, "sites": [["Cu", "3e", 0.5, 0, 0], ["Mg", "1a", 0, 0, 0], ["O", "6i", 0.1753, 0.8247, 0.1586], ["H", "6i", 0.2, 0.8, 0.3226], ["Cl", "2d", "1/3", "2/3", 0.628]], "relaxed_in": "r²SCAN+rVV10", "starting_structure": "a measured one from the Crystallography Open Database"}, "values": {"refractive_index_at_long_wavelengths": 1.74, "electronic_permittivity": 3.01, "refractive_index_at_589_nm": 1.76, "birefringence_at_long_wavelengths": 0.005, "birefringence_at_589_nm": 0.002, "abbe_number": 36, "onset_of_direct_absorption_at_1_per_μm_eV": 4.19, "onset_above_band_gap_eV": 0.38, "onset_of_direct_absorption_at_10_per_μm_eV": 5.19, "direct_absorption_at_589_nm_per_μm": 0, "efficiency_of_an_ideal_solar_cell_0.5_μm_thick_by_direct_absorption_percent": 0.0}, "ground_state": {"method": "r²SCAN+rVV10", "program": "dft", "energy_above_hull_meV_per_atom": 0, "magnetic_order": "ferromagnetic", "kind_of_order_is_decided_in_this_method": false}, "notes_on_the_results": {"notes": ["Every transition is moved up by 2.50 eV, which makes the least direct gap 4.04 eV, as in HSE06. The band gap in HSE06 is 3.81 eV, and without a phonon or the flip of a spin nothing is absorbed between the two.", "The transition across r²SCAN+rVV10's least direct gap, at M, is forbidden or nearly so: its Kane energy 2|p|²/m is under 0.01 eV. No transition at that point up to 3.0 eV higher has a mean Kane energy of 1 eV.", "The polarisations' onsets lie close together: their spread, from where one reaches 1 per μm to where all do, is 0.06 eV.", "Up to 11 eV, the mean ε₂, smoothed, has peaks of 0.51 at 4.4 eV, 2.7 at 5.5 eV and 2.1 at 7.7 eV.", "The shift exceeds the gap that it corrects, so the strength of the absorption near the edge is uncertain. Where that absorption is strong, the index is uncertain too, even at long wavelengths. In a magnet one shift for all transitions is crude, and those within an ion's own shell, which colour many such crystals, are missing. Local fields would lower the index and the absorption most for light polarised perpendicular to its layers. In our tests on four layered semiconductors, that index less the one within the layers was 0.2 to 0.6 too high, so a large birefringence may be half the real one, and a small one many times too small or of the wrong sign.", "The remaining notes are on the crystal's structure and ground state.", "The magnetic order is undecided, since the lowest states are too close to rank with confidence."]}, "run_times": {"this_property": ["HSE06 single point (18 atoms, 48 k-points, spin-polarised): 24 s on 16 vCPUs (AMD EPYC).", "r²SCAN+rVV10 single point with independent-particle optics, 2 runs (18 atoms, 288 k-points, spin-polarised): 20 s (1 k-point for the optics, 25 empty bands) and 2.9 min (46 empty bands) on 16 vCPUs (AMD EPYC).", "Together these used 58 vCPU-minutes."]}}